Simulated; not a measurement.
{"formula": "La3YFe4O12", "space_group": "Pm", "property": "infrared spectrum", "method": {"name": "r²SCAN+U (U = 2.5 eV on Fe), from the harmonic vibrations at Γ and the Born charges, with those charges from Berry phases, and with the electronic permittivity in HSE06", "program": "dft", "known_error": "In our tests of r²SCAN on 200 measured infrared and Raman lines of 41 crystals, half of the frequencies were within 1.6% and nine in ten within 7%, soft ones worst, but no intensity was compared with a measurement; none of those tests was on a magnet."}, "notes": ["In our tests HSE06's electronic permittivity was 5% below the measured one in MnO, and 7 to 25% below PBEsol+U's in four oxides.", "By symmetry, the optical modes are 32A′ + 25A″, seen in both Raman and infrared spectra.", "Only a few kinds of bond are examined in naming a mode's motion, so it may also stretch others.", "The lines are at their harmonic, transverse frequencies. Stability away from Γ wasn't calculated. Intensities are areas, averaged over directions and for a mole of the formula as it's written. A relative one has the largest as 100. Brackets give the direction of the field that is absorbed. Only the main shares of the kinetic energy are given.", "The remaining notes are on the crystal's structure and ground state.", "In our tests on oxides, the gap in r²SCAN with a U missed measured ones by 0.5 eV on average, and was about as often too wide as too narrow.", "r²SCAN+U can choose the wrong magnetic order, or give one to a crystal that really has none."], "structure": {"cell": {"a": 5.491, "b": 7.82, "c": 5.6, "beta": 90.28}, "sites": [["La", "1a", 0, 0, 0], ["La", "1a", 0.482, 0, 0.4927], ["La", "1b", 0.5008, 0.5, 0.5758], ["Y", "1b", 0.9776, 0.5, 0.0934], ["Fe", "2c", 0.4905, 0.2543, 0.0345], ["Fe", "2c", 0.9941, 0.2531, 0.539], ["O", "1a", 0.5683, 0, 0.0482], ["O", "1a", 0.9138, 0, 0.5571], ["O", "1b", 0.0713, 0.5, 0.497], ["O", "1b", 0.3842, 0.5, 0.0163], ["O", "2c", 0.2043, 0.2092, 0.2464], ["O", "2c", 0.2879, 0.21, 0.741], ["O", "2c", 0.7092, 0.2965, 0.3187], ["O", "2c", 0.7917, 0.305, 0.8344]], "relaxed_in": "r²SCAN+U (U = 2.5 eV on Fe)", "starting_structure": "a guess, made by putting other elements into another crystal's structure, and relaxing or resizing it with learned potentials"}, "values": {"infrared_active_lines": 57, "strongest_line_cm-1": 267, "its_intensity_km_per_mol": 2474, "total_intensity_km_per_mol": 21730, "highest_polar_longitudinal_frequency_cm-1": 663, "lines": [{"frequency_cm-1": 87, "symmetry": "A″ (∥ b)", "relative_intensity": 0, "raman_active": true, "kinetic_energy": "La 66%, Y 20%"}, {"frequency_cm-1": 98, "symmetry": "A′ (⊥ b)", "relative_intensity": 1, "raman_active": true, "kinetic_energy": "La 89%"}, {"frequency_cm-1": 106, "symmetry": "A′ (⊥ b)", "relative_intensity": 2, "raman_active": true, "kinetic_energy": "La 88%"}, {"frequency_cm-1": 114, "symmetry": "A′ (⊥ b)", "relative_intensity": 0, "raman_active": true, "kinetic_energy": "La 54%, Y 23%"}, {"frequency_cm-1": 122, "symmetry": "A′ (⊥ b)", "relative_intensity": 0, "raman_active": true, "kinetic_energy": "La 55%, Y 31%"}, {"frequency_cm-1": 140, "symmetry": "A′ (⊥ b)", "relative_intensity": 2, "raman_active": true, "kinetic_energy": "La 48%, O 30%, Y 21%"}, {"frequency_cm-1": 141, "symmetry": "A″ (∥ b)", "relative_intensity": 2, "raman_active": true, "kinetic_energy": "La 58%, Y 32%"}, {"frequency_cm-1": 156, "symmetry": "A′ (⊥ b)", "relative_intensity": 8, "raman_active": true, "kinetic_energy": "La 71%"}, {"frequency_cm-1": 160, "symmetry": "A″ (∥ b)", "relative_intensity": 46, "raman_active": true, "kinetic_energy": "O 45%, La 34%, Fe 21%"}, {"frequency_cm-1": 163, "symmetry": "A″ (∥ b)", "relative_intensity": 4, "raman_active": true, "kinetic_energy": "Fe 55%, O 26%, La 18%"}, {"frequency_cm-1": 169, "symmetry": "A″ (∥ b)", "relative_intensity": 1, "raman_active": true, "kinetic_energy": "Fe 61%, O 20%, La 18%"}, {"frequency_cm-1": 169, "symmetry": "A′ (⊥ b)", "relative_intensity": 49, "raman_active": true, "kinetic_energy": "La 37%, O 36%, Fe 22%"}, {"frequency_cm-1": 175, "symmetry": "A″ (∥ b)", "relative_intensity": 2, "raman_active": true, "kinetic_energy": "La 45%, Y 24%, Fe 17%"}, {"frequency_cm-1": 181, "symmetry": "A′ (⊥ b)", "relative_intensity": 36, "raman_active": true, "kinetic_energy": "Y 36%, O 27%, Fe 21%"}, {"frequency_cm-1": 186, "symmetry": "A″ (∥ b)", "relative_intensity": 1, "raman_active": true, "kinetic_energy": "O 92%"}, {"frequency_cm-1": 201, "symmetry": "A″ (∥ b)", "relative_intensity": 0, "raman_active": true, "kinetic_energy": "Fe 94%"}, {"frequency_cm-1": 202, "symmetry": "A′ (⊥ b)", "relative_intensity": 2, "raman_active": true, "kinetic_energy": "O 73%"}, {"frequency_cm-1": 218, "symmetry": "A′ (⊥ b)", "relative_intensity": 0, "raman_active": true, "kinetic_energy": "O 69%, Fe 18%"}, {"frequency_cm-1": 236, "symmetry": "A′ (⊥ b)", "relative_intensity": 52, "raman_active": true, "kinetic_energy": "Fe 51%, O 46%"}, {"frequency_cm-1": 247, "symmetry": "A″ (∥ b)", "relative_intensity": 0, "raman_active": true, "kinetic_energy": "O 69%, Fe 30%"}, {"frequency_cm-1": 252, "symmetry": "A′ (⊥ b)", "relative_intensity": 29, "raman_active": true, "kinetic_energy": "O 56%, Fe 38%"}, {"frequency_cm-1": 264, "symmetry": "A′ (⊥ b)", "relative_intensity": 75, "raman_active": true, "kinetic_energy": "O 59%, Fe 39%"}, {"frequency_cm-1": 267, "symmetry": "A″ (∥ b)", "relative_intensity": 100, "raman_active": true, "kinetic_energy": "Fe 61%, O 38%"}, {"frequency_cm-1": 272, "symmetry": "A′ (⊥ b)", "relative_intensity": 63, "raman_active": true, "kinetic_energy": "O 71%, Fe 27%"}, {"frequency_cm-1": 294, "symmetry": "A′ (⊥ b)", "relative_intensity": 77, "raman_active": true, "kinetic_energy": "O 50%, Fe 49%"}, {"frequency_cm-1": 298, "symmetry": "A″ (∥ b)", "relative_intensity": 0, "raman_active": true, "kinetic_energy": "Fe 77%, O 20%"}, {"frequency_cm-1": 300, "symmetry": "A′ (⊥ b)", "relative_intensity": 15, "raman_active": true, "kinetic_energy": "O 69%, Fe 25%"}, {"frequency_cm-1": 301, "symmetry": "A″ (∥ b)", "relative_intensity": 5, "raman_active": true, "kinetic_energy": "O 81%, Fe 17%"}, {"frequency_cm-1": 311, "symmetry": "A″ (∥ b)", "relative_intensity": 46, "raman_active": true, "kinetic_energy": "O 63%, Fe 33%"}, {"frequency_cm-1": 312, "symmetry": "A′ (⊥ b)", "relative_intensity": 7, "raman_active": true, "kinetic_energy": "Fe 55%, O 33%"}, {"frequency_cm-1": 315, "symmetry": "A′ (⊥ b)", "relative_intensity": 3, "raman_active": true, "kinetic_energy": "O 64%, Fe 32%"}, {"frequency_cm-1": 316, "symmetry": "A″ (∥ b)", "relative_intensity": 27, "raman_active": true, "kinetic_energy": "Fe 73%, O 26%"}, {"frequency_cm-1": 325, "symmetry": "A″ (∥ b)", "relative_intensity": 0, "raman_active": true, "kinetic_energy": "O 87%"}, {"frequency_cm-1": 333, "symmetry": "A′ (⊥ b)", "relative_intensity": 53, "raman_active": true, "kinetic_energy": "O 89%"}, {"frequency_cm-1": 339, "symmetry": "A″ (∥ b)", "relative_intensity": 12, "raman_active": true, "kinetic_energy": "O 90%"}, {"frequency_cm-1": 339, "symmetry": "A′ (⊥ b)", "relative_intensity": 5, "raman_active": true, "kinetic_energy": "O 68%, Fe 25%"}, {"frequency_cm-1": 345, "symmetry": "A′ (⊥ b)", "relative_intensity": 27, "raman_active": true, "kinetic_energy": "O 91%"}, {"frequency_cm-1": 356, "symmetry": "A′ (⊥ b)", "relative_intensity": 20, "raman_active": true, "kinetic_energy": "O 61%, Fe 36%"}, {"frequency_cm-1": 396, "symmetry": "A′ (⊥ b)", "relative_intensity": 10, "raman_active": true, "kinetic_energy": "O 75%, Fe 22%"}, {"frequency_cm-1": 413, "symmetry": "A″ (∥ b)", "relative_intensity": 0, "raman_active": true, "kinetic_energy": "O 100%", "motion": "stretches Fe–O"}, {"frequency_cm-1": 414, "symmetry": "A′ (⊥ b)", "relative_intensity": 0, "raman_active": true, "kinetic_energy": "O 98%", "motion": "stretches Fe–O"}, {"frequency_cm-1": 417, "symmetry": "A′ (⊥ b)", "relative_intensity": 0, "raman_active": true, "kinetic_energy": "O 96%"}, {"frequency_cm-1": 422, "symmetry": "A″ (∥ b)", "relative_intensity": 0, "raman_active": true, "kinetic_energy": "O 100%", "motion": "stretches Fe–O"}, {"frequency_cm-1": 429, "symmetry": "A″ (∥ b)", "relative_intensity": 0, "raman_active": true, "kinetic_energy": "O 100%"}, {"frequency_cm-1": 445, "symmetry": "A′ (⊥ b)", "relative_intensity": 0, "raman_active": true, "kinetic_energy": "O 97%"}, {"frequency_cm-1": 455, "symmetry": "A′ (⊥ b)", "relative_intensity": 2, "raman_active": true, "kinetic_energy": "O 97%"}, {"frequency_cm-1": 483, "symmetry": "A″ (∥ b)", "relative_intensity": 1, "raman_active": true, "kinetic_energy": "O 96%", "motion": "stretches Fe–O"}, {"frequency_cm-1": 499, "symmetry": "A′ (⊥ b)", "relative_intensity": 12, "raman_active": true, "kinetic_energy": "O 98%"}, {"frequency_cm-1": 500, "symmetry": "A″ (∥ b)", "relative_intensity": 0, "raman_active": true, "kinetic_energy": "O 97%", "motion": "stretches Fe–O"}, {"frequency_cm-1": 509, "symmetry": "A′ (⊥ b)", "relative_intensity": 13, "raman_active": true, "kinetic_energy": "O 88%"}, {"frequency_cm-1": 514, "symmetry": "A″ (∥ b)", "relative_intensity": 23, "raman_active": true, "kinetic_energy": "O 98%", "motion": "stretches Fe–O"}, {"frequency_cm-1": 518, "symmetry": "A′ (⊥ b)", "relative_intensity": 9, "raman_active": true, "kinetic_energy": "O 92%", "motion": "stretches Fe–O"}, {"frequency_cm-1": 520, "symmetry": "A″ (∥ b)", "relative_intensity": 5, "raman_active": true, "kinetic_energy": "O 97%", "motion": "stretches Fe–O"}, {"frequency_cm-1": 543, "symmetry": "A′ (⊥ b)", "relative_intensity": 25, "raman_active": true, "kinetic_energy": "O 98%", "motion": "stretches Fe–O"}, {"frequency_cm-1": 601, "symmetry": "A″ (∥ b)", "relative_intensity": 4, "raman_active": true, "kinetic_energy": "O 97%", "motion": "stretches Fe–O"}, {"frequency_cm-1": 631, "symmetry": "A′ (⊥ b)", "relative_intensity": 0, "raman_active": true, "kinetic_energy": "O 100%", "motion": "stretches Fe–O"}, {"frequency_cm-1": 660, "symmetry": "A″ (∥ b)", "relative_intensity": 0, "raman_active": true, "kinetic_energy": "O 100%", "motion": "stretches Fe–O"}]}, "ground_state": {"method": "r²SCAN+U", "program": "dft", "energy_above_hull_meV_per_atom": 12, "magnetic_order": "antiferromagnetic"}, "notes_on_the_results": {"notes": ["The Born charges, as means over directions and each element's atoms, are 4.25 for La, 3.89 for Y, 3.99 for Fe and −2.72 for O. A line's dipole needn't follow from the mean Born charges, since their principal values run from −3.45 to −2.01 for O."]}, "run_times": {"this_property": ["r²SCAN+U finite-difference Γ-point phonons with their ground state (20 atoms, 72 k-points, spin-polarised): 24 min on 16 vCPUs (AMD EPYC).", "r²SCAN+U single point with Berry-phase polarisation, 69 runs (20 atoms, 120 k-points, spin-polarised): 21 to 51 s each on 16 vCPUs (AMD EPYC), summing to 39 min.", "HSE06 single point (20 atoms, 24 k-points, spin-polarised): 63 s on 16 vCPUs (AMD EPYC).", "HSE06 DFPT permittivity and Born charges with their ground state (20 atoms, 24 k-points, further k-points of its own for the field's response, spin-polarised): 13 min on 32 vCPUs (AMD EPYC).", "Together these used 24 vCPU-hours."]}}